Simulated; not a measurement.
{"formula": "CuCrO2", "space_group": "R-3m", "property": "relaxed structure and ground state", "method": {"name": "HSEsol", "program": "dft", "in_general": "The crystal is relaxed with density functional theory in a plane-wave PAW code, using HSEsol, a hybrid of PBEsol with a quarter of exact exchange at short range, with spin. DFT starts from a learned potential's guess (PET-MAD or PET-OMat) where that lies near the starting structure, and from the starting structure too where the guess goes far. A few collinear magnetic orders are tried wherever a moment survives, and the relaxation keeps the starting symmetry unless such an order lowers it. All this is at 0 K, for perfectly ordered crystals, without zero-point energy, spin–orbit coupling, a Hubbard U or long-range dispersion forces. Here r²SCAN relaxes each crystal first and searches its magnetic orders. HSEsol then relaxes it again on a coarser k-mesh, and its energy is corrected to the usual mesh by the change that r²SCAN shows between the two. In HSE06, where we tested it, that leaves an error of about 2 meV per atom in an insulator, and up to 20 in a metal. Where both functionals give a crystal no moments and a gap of over 0.15 eV, and r²SCAN shows that the coarser mesh displaces its structure, that is corrected in the same way.", "caveats": ["HSEsol keeps HSE06's screening length, which HSE06's authors chose partly by its agreement with 13 solids' measured band gaps, and this crystal may have been among them."]}, "structure": {"cell": {"a": 2.945, "c": 16.924}, "sites": [["Cu", "3a", 0, 0, 0], ["Cr", "3b", 0, 0, 0.5], ["O", "6c", 0, 0, 0.1079]], "relaxed_in": "HSEsol", "starting_structure": "a measured one from the Crystallography Open Database", "before_relaxation": {"space_group": "R-3m", "cell": {"a": 2.973, "c": 17.1}, "sites": [["Cu", "3a", 0, 0, 0], ["Cr", "3b", 0, 0, 0.5], ["O", "6c", 0, 0, 0.1079]]}}, "values": {"volume_Å3_per_atom": 10.6, "density_g_per_cm3": 5.78, "formation_energy_eV_per_atom": -1.773, "band_gap_eV": 3.29, "least_direct_gap_eV": 3.54, "magnetic_order": "antiferromagnetic", "net_spin_moment_μB_per_formula_unit": 0.0, "largest_atomic_spin_moment_μB": 2.43}, "measured": ["Measured at an unlisted temperature: a = 2.973 Å and c = 17.100 Å (Zeitschrift für Kristallographie 211, 482, 1996; COD 8104066). The relaxed volume is 2.9% smaller. In the measured cell, the relaxed fractional coordinates put every atom within 0.01 Å of its measured place."], "notes_on_the_results": {"notes": ["Relaxed CuCrO₂: space group R-3m, 4 atoms in the primitive cell, 10.60 Å³ per atom, 5.78 g/cm³", "Neighbours: Cu has 2 O at 1.83 Å (180° apart). Cr has 6 O at 1.97 Å [CrO₆ octahedron, angles 83 to 97°]. O has 1 Cu at 1.83 Å and 3 Cr at 1.97 Å. The shortest Cu–Cu distance is 2.95 Å, Cr–Cr 2.95 Å and Cu–Cr 3.29 Å.", "Formation energy: −1.773 eV per atom, from fcc Cu (space group Fm-3m), antiferromagnetic bcc Cr (space group Im-3m) and O₂ molecules.", "Magnetism: antiferromagnetic, with no net moment. Spins are opposed in 2/3 of the Cr–Cr pairs at 2.95 Å. The spins form (110) layers 1.5 Å apart, two up and two down. The moments within atomic spheres, whose radii are about 0.4 of each atom's shortest bond and so grow with it, are Cr ±2.43 μB. r²SCAN searched the magnetic orders from ten collinear starts, and its best with opposed spins was then relaxed in HSEsol, as were parallel spins. In HSEsol it lies 12.4 meV per Cr below them. In r²SCAN itself, the best order with opposed spins lies 17.2 meV per Cr below parallel spins.", "This order strains the crystal by up to 0.3% and shifts atoms by up to 0.01 Å, which is averaged out in the structure above.", "r²SCAN had relaxed the crystal to 10.82 Å³ per atom.", "Band gap (HSEsol): 3.29 eV, indirect. The least direct gap is 3.54 eV. That is in the zone of the magnetic cell, which is 4 times as large as the crystal's primitive cell and folds its bands. On this structure r²SCAN's gap is 2.02 eV, and its least direct gap is 2.26 eV."]}, "run_times": {"this_calculation": ["r²SCAN single point, 18 runs: from 1 s (4 atoms, 196 k-points, light settings) to 21 s (16 atoms, 64 k-points, spin-polarised) on 4 vCPUs, summing to 2.8 min.", "r²SCAN single point, 4 runs (spin-polarised): from 8 s (16 atoms, 64 k-points, light settings) to 34 s (16 atoms, 400 k-points) on 16 vCPUs, summing to 78 s.", "r²SCAN relaxation, 2 runs (spin-polarised): 13 s (4 atoms, 256 k-points, 7 steps) and 26 s (8 atoms, 100 k-points, 8 steps) on 4 vCPUs (AMD EPYC).", "r²SCAN relaxation (16 atoms, 60 k-points, spin-polarised, 6 steps): 34 s on 16 vCPUs (AMD EPYC).", "HSEsol single point, 4 runs (spin-polarised): from 19 s (4 atoms, 256 k-points) to 6.3 min (16 atoms, 64 k-points) on 16 vCPUs (AMD EPYC), summing to 12 min.", "PBEsol+U single point, 2 runs (spin-polarised): 2 s (4 atoms, 50 k-points) and 6 s (16 atoms, 20 k-points) on 4 vCPUs (AMD EPYC).", "HSEsol relaxation, 2 runs (spin-polarised, 5 steps): 4.8 min (4 atoms, 256 k-points) and 9.8 min (16 atoms, 64 k-points) on 16 vCPUs (AMD EPYC).", "r²SCAN single point with band energies, 2 runs (16 atoms, 240 k-points, spin-polarised): 28 s (bands at 127 k-points) and 37 s (bands at 72 k-points) on 16 vCPUs.", "HSEsol single point with band energies (16 atoms, 40 k-points, bands at 7 k-points, spin-polarised): 2.8 min on 16 vCPUs (AMD EPYC).", "Together these used 8.8 vCPU-hours."]}}